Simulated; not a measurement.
{"formula": "Zn2V4O9", "space_group": "P-1", "property": "effective masses", "method": {"name": "r²SCAN+U without spin–orbit coupling or phonons, as the bare bands' conductivity masses, averaged over each edge's carriers at 300 K", "program": "The DFT code and BoltzTraP2 26.3.1"}, "notes": ["A carrier's mass is the harmonic mean over directions.", "The distance to the next band is the least at one k-point, among the states within 0.1 eV of the edge.", "A density-of-states mass is that of one band with both spins which would hold as many carriers.", "The moments are held in their order, which a real crystal may have lost at 300 K. Another order, even of nearly the same energy, can halve or double a heavy mass.", "Values are capped at 50 mₑ. A heavier mass is only rough, and the interpolation's noise can make it far too light.", "These masses can depend strongly on the U, and with the same U two codes differed by a quarter in one of our tests. Real carriers in such a crystal may hop as small polarons, which are left out.", "Coordinates of k are in the reciprocal axes of the conventional cell.", "The remaining notes are on the crystal's structure and ground state.", "In our tests on oxides, the gap in r²SCAN with a U missed measured ones by 0.5 eV on average, and was about as often too wide as too narrow.", "r²SCAN+U can choose the wrong magnetic order, or give one to a crystal that really has none."], "caution": "Some of these results are doubtful; see the notes after them.", "values": {"electron_mass_mₑ": 6.6, "electron_masses_by_direction_mₑ": {"at 14° from b": 3.3, "at 19° from the normal to the bc plane": 11, "at 13° from c": 18}, "electron_density_of_states_mass_mₑ": 4.9, "effective_density_of_conduction_states_at_300_K_per_cm3": 2.7e+20, "conduction_bottom_at": "Γ", "distance_to_the_next_conduction_band_of_its_spin_eV": 0.01, "distance_to_the_conduction_bottom_of_the_other_spin_eV": 1.22, "hole_mass_mₑ": 2.4, "hole_masses_by_direction_mₑ": {"along b": 0.85, "at 3° from the normal to the bc plane": 18, "at 3° from the normal to the ab plane": "over 50"}, "hole_density_of_states_mass_mₑ": 2.5, "effective_density_of_valence_states_at_300_K_per_cm3": 9.9e+19, "valence_top_at": "zone-boundary point k = (0.5, 0, 0)", "distance_to_the_next_valence_band_of_its_spin_eV": 0.14, "distance_to_the_valence_top_of_the_other_spin_eV": 2.1}, "structure": {"cell": {"a": 5.008, "b": 5.031, "c": 13.811, "alpha": 89, "beta": 89.41, "gamma": 60.24}, "sites": [["Zn", "2i", 0.0138, 0.0059, 0.3571], ["Zn", "2i", 0.0156, 0.9916, 0.143], ["V", "2i", 0.3276, 0.3235, 0.685], ["V", "2i", 0.3319, 0.32, 0.9821], ["V", "2i", 0.3489, 0.3334, 0.1879], ["V", "2i", 0.3452, 0.3211, 0.4819], ["O", "2i", 0.0068, 0.6679, 0.2477], ["O", "2i", 0.0305, 0.6179, 0.5801], ["O", "2i", 0.0349, 0.3455, 0.0813], ["O", "2i", 0.3124, 0.01, 0.2498], ["O", "2i", 0.345, 0.0109, 0.5841], ["O", "2i", 0.3481, 0.6199, 0.0789], ["O", "2i", 0.3477, 0.6627, 0.7526], ["O", "2i", 0.3682, 0.9845, 0.9153], ["O", "2i", 0.3829, 0.6559, 0.4194]], "relaxed_in": "r²SCAN+U (U = 1 eV on V)", "starting_structure": "a calculated one from the Alexandria database"}, "ground_state": {"method": "r²SCAN+U", "program": "dft", "energy_above_hull_meV_per_atom": 58, "magnetic_order": "ferromagnetic"}, "notes_on_the_results": {"notes": ["Holes, whose edge lies at the zone-boundary point k = (0.5, 0, 0): 0.85 mₑ along b, 17.7 at 3° from the normal to the bc plane and 79 at 3° from the normal to the ab plane, with a harmonic mean of 2.41. Their density-of-states mass, that of one band with both spins which would hold as many carriers as all their valleys do, is 2.50 mₑ. At the edge's own wavevector, the next band of its spin lies 0.29 eV lower. Among the states within 0.1 eV of the edge, that vertical distance falls to about 0.14 eV. The other spin's edge lies about 2.10 eV lower.", "The gap of these bands, 0.16 eV, is well under HSE06's, 0.68, but HSE06 can overstate the gaps of such compounds, so either may be the nearer.", "The real crystal may be a metal, without these band edges."], "on_the_method": {"known_error": "We have no test on magnets or on bands as narrow as its electrons', whose masses depend strongly on the functional and the U, and whose real carriers often hop as small polarons."}}, "run_times": {"this_property": ["r²SCAN+U single point with band energies, 5 runs (30 atoms, 160 k-points, spin-polarised): from 57 s (bands at 98 k-points) to 2.1 min (bands at 320 k-points) on 16 vCPUs (AMD EPYC), summing to 8.2 min.", "BoltzTraP2, band interpolation and Boltzmann transport (30 atoms, 9 bands, 601 irreducible k-points): 16 s on 4 vCPUs (AMD EPYC).", "Together these used 2.2 vCPU-hours."]}}